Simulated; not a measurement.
{"formula": "MnFe6B2", "space_group": "Immm", "property": "electric field gradients and quadrupole couplings", "method": {"name": "r²SCAN", "program": "dft", "known_error": "In our tests on 74 crystals, none a known magnet or with a U, 83 quadrupole couplings lay typically 10% from the measured ones, but small ones can be far off, and in four salts with nearly degenerate d orbitals Fe's Mössbauer splittings were mostly 1.6 to 3 times too large."}, "notes": ["The gradients are for atoms at rest. Vzz is the tensor's principal value of largest size. A coupling is the size of eQVzz/h, for the isotope's tabulated quadrupole moment Q (Stone, IAEA, INDC(NDS)-0833, 2021). A site's number counts its element's sites in the structure's order.", "The gradients are those of the magnetic state, whose order, uneven filling of the orbitals or slight distortion can give a site a gradient or an asymmetry that the structure's symmetry forbids. Where it makes a site's atoms differ, the largest is given. An NQR line leaves out the hyperfine field of that order, which would split it.", "The remaining notes are on the crystal's structure and ground state.", "r²SCAN puts the magnetic metals Cr, Fe and Co too low in energy beside many of their compounds, so one that has been made can seem unstable, most of all where that element is among its competing phases.", "r²SCAN can give a metal moments that are too large, or that the real one lacks, and can choose the wrong order."], "caution": "Some of these results are doubtful; see the notes after them.", "structure": {"cell": {"a": 6.776, "b": 6.996, "c": 7.882}, "sites": [["Mn", "2a", 0, 0, 0], ["Mn", "2c", 0.5, 0.5, 0], ["Fe", "8l", 0, 0.217, 0.246], ["Fe", "8m", 0.2999, 0, 0.3193], ["Fe", "8n", 0.2904, 0.1966, 0], ["B", "4g", 0, 0.3438, 0], ["B", "4j", 0.5, 0, 0.1122]], "relaxed_in": "r²SCAN", "starting_structure": "a calculated one from the Alexandria database"}, "values": {"sites": {"Mn1": {"Vzz_1e21_V_per_m2": 1.88, "asymmetry": 0.43, "isotope": "55Mn", "quadrupole_coupling_size_MHz": 15.0, "highest_NQR_line_MHz": 4.35}, "Mn2": {"Vzz_1e21_V_per_m2": 0.41, "asymmetry": 0.45, "isotope": "55Mn", "quadrupole_coupling_size_MHz": 3.29, "highest_NQR_line_MHz": 0.954}, "Fe1": {"Vzz_1e21_V_per_m2": 2.71, "asymmetry": 0.73}, "Fe2": {"Vzz_1e21_V_per_m2": 4.74, "asymmetry": 0.41}, "Fe3": {"Vzz_1e21_V_per_m2": 2.07, "asymmetry": 0.97}, "B1": {"Vzz_1e21_V_per_m2": 0.48, "asymmetry": 0.56, "Vzz_axis": "along b (towards a neighbouring B)", "isotope": "11B", "quadrupole_coupling_size_MHz": 0.466, "highest_NQR_line_MHz": 0.245}, "B2": {"Vzz_1e21_V_per_m2": -0.25, "asymmetry": 0.48, "Vzz_axis": "along c (towards a neighbouring B)", "isotope": "11B", "quadrupole_coupling_size_MHz": 0.25, "highest_NQR_line_MHz": 0.129}}}, "ground_state": {"method": "r²SCAN", "program": "dft", "energy_above_hull_meV_per_atom": 148, "magnetic_order": "ferromagnetic"}, "notes_on_the_results": {"notes": ["By Löwdin's projections, B1's p orbital along the axis of Vzz holds 0.91 electrons, and the two across it 1.02 each on average; B2's p orbital along the axis of Vzz holds 0.97 electrons, and the two across it 1.01 each on average. These counts move charge from anions to cations, so they compare only between sites with like neighbours, and to about 0.03 electron. In our tests an imbalance of under 0.2 electron followed the gradient poorly.", "At Mn1, Mn2, Fe1, Fe2 and Fe3, a coarser mesh of k-points may change the gradient by up to a quarter, or by 0.04 × 10²¹ V/m² where it is small.", "Where the asymmetry is near 1, Vzz's sign and axis say little."]}, "run_times": {"this_property": ["r²SCAN single point with electric field gradients, 2 runs (18 atoms, spin-polarised): 30 s (500 k-points) and 2.0 min (10×10×10 k-mesh) on 16 vCPUs.", "r²SCAN single point (18 atoms, 500 k-points, spin-polarised): 40 s on 16 vCPUs (AMD EPYC).", "Together these used 51 vCPU-minutes."]}}